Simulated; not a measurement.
{"formula": "BaMg(CO3)2", "space_group": "R-3c", "property": "point defect", "of": {"defect": "interstitial H"}, "method": {"name": "HSE06 supercell at one k-point, with the atoms held where r²SCAN left them after a search in PBEsol, and corrected for its size", "program": "VASP 6.6.1, with our DFT code for the band gap and the permittivities, and pydefect 0.10.1 for the correction", "known_error": "Hydrogen's levels were 0.09 eV from measured ones on average in eight semiconductors, though in wide gaps it came out deep where a shallow state is also seen."}, "notes": ["Charges from +1 to −3 were calculated, in a supercell of 80 atoms whose images lie 10.0 Å apart. There, at one mean-value k-point, away from Γ, VASP relaxed 16 defect structures with PBEsol, and then, with r²SCAN, the best at each charge that the defect held. A relaxation stops, often at its first step in the second functional, once it is predicted to gain under 4 meV more in the first or 8 meV in the second, and that gain is counted. One that runs out of steps may have up to 50 meV left. The size correction (after Kumagai and Oba) uses a static permittivity of 8.6 to 13.8 by axis.", "VASP then ran HSE06 on six of the defect's structures and on the perfect cell, with the atoms held. Those are the states that were stable in r²SCAN or might become so, and the hybrid hasn't tested any other charge. The valence-band top is the perfect cell's highest level, moved by r²SCAN's step from its k-point to the true top, and the gap of 6.3 eV is HSE06's by our DFT code.", "The study in r²SCAN has these doubts. A charge more negative than −1 would be unusual for this defect, and isn't counted. Its last electrons may be trapped on the host's atoms beside it. Whether a charge more negative than −1 is stable isn't known, since that turns on an energy that this method can't give. The hybrid ran only on its structures, so a level beside a charge of −2 isn't settled here either.", "Only its likeliest places were calculated, so a lower one may have been missed. Only the nearest neighbours are listed, so longer bonds may be left out.", "The remaining notes are on the crystal's structure and ground state.", "The gap in r²SCAN is typically 20 to 30% too narrow, by our tests."], "caution": "Some of these results are doubtful; see the notes after them.", "structure": {"cell": {"a": 5.025, "c": 33.491}, "sites": [["Ba", "6a", 0, 0, 0.25], ["Mg", "6b", 0, 0, 0], ["C", "12c", 0, 0, 0.1306], ["O", "36f", 0.0418, 0.482, 0.2962]], "relaxed_in": "r²SCAN", "starting_structure": "a calculated one from the Materials Project"}, "values": {"host_band_gap_eV": 6.28, "stable_charges": [1, -1], "further_charges_may_be_stable": true, "transition_levels": [{"charges": "+1/-1", "above_valence_band_eV": 3.24, "below_conduction_band_eV": 3.03}]}, "ground_state": {"method": "r²SCAN", "program": "our DFT code", "energy_above_hull_meV_per_atom": 1, "magnetic_order": "none"}, "notes_on_the_results": {"notes": ["As the Fermi level rises through the gap, the defect's charge seems to go from +1 to −1, then −2, then −3. (+1/−1) lies 3.24 eV above the valence-band top and 3.03 eV below the conduction-band bottom. It takes more than one electron at once (negative U), and there the charge 0 lies 1.68 eV higher. (−1/−2) isn't settled, and came out 5.77 eV above the valence-band top and 0.50 eV below the conduction-band bottom. (−2/−3) isn't settled, and came out 6.08 eV above the valence-band top and 0.20 eV below the conduction-band bottom.", "Counting from the valence-band top, the study from r²SCAN's energies, in the same gap, has (+1/−1) at 3.19 eV; (−1/−2) at 5.61 eV; (−2/−3) at 5.98 eV. Not all of that study's levels are settled.", "At a charge of +1, it has 2 O at 1.16 to 1.24 Å. At a charge of −1, it has 1 C at 1.11 Å. At a charge of −2, with one unpaired electron and 55% of the atoms' spin on one C, it has 1 C at 1.11 Å. At a charge of −3, it has 1 C at 1.13 Å.", "That near the conduction-band bottom, and at so high a charge, (−2/−3) may not lie in the gap at all, given the error of the correction for the cell's size.", "HSE06 often makes so wide a gap too narrow, by a few tenths of an eV or, in the widest, by over 2 eV, so levels may lie further from one edge or both than is given, and one just inside the true gap may be missed."]}, "run_times": {"this_property": ["Our DFT code, r²SCAN single point (20 atoms, 49 k-points): 8 s on 4 vCPUs (AMD EPYC).", "Our DFT code, HSE06 single point (20 atoms, 25 k-points): 23 s on 16 vCPUs (AMD EPYC).", "Our DFT code, r²SCAN single point with band energies (20 atoms, 100 k-points, bands at 4 k-points): 11 s on 4 vCPUs (AMD EPYC).", "Our DFT code, r²SCAN DFPT Γ-point phonons, permittivity and Born charges with their ground state (20 atoms, 49 k-points, further k-points of its own for the field's response): 29 s on 16 vCPUs (AMD EPYC).", "pydefect, finite-size charge corrections, 30 runs: 2 to 5 s each on 4 vCPUs, summing to 78 s.", "Its runs, timed or not, include those on the perfect crystal, and the semilocal search for the defect's structures."]}}